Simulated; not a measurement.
{"material": "Ni(111) on BaO-ended BaZrO₃(001) (cubic perovskite structure)", "family": "metal films on oxides and halides", "design": {"metal": "Ni(111)", "substrate": "BaZrO3(001):BaO"}, "interface": "Ni(111) on BaO-ended BaZrO₃(001) (cubic perovskite structure)", "metal_structure": "fcc", "model": "A clean film on a clean face, at 0 K. It is strained to a common cell with at least six of its atoms to a layer, and never to a smaller one or a multiple of that, even where the two lattices match, so it usually meets the face at many different sites. The work of adhesion is the work to part them, or twice the metal's surface energy if that is less. The contact angle follows from it by the Young–Dupré equation.", "method": "r²SCAN+rVV10 with PAW at 450 eV, in the DFT code. The learned potential PET-MAD searched for the face's reconstruction and the film's placing, and DFT relaxed the lowest that it found, with the ceramic's lower half held and the film's outer layers rigid. There is no dipole correction. Each material's crystal and surface energy, and an insulator's band edges, were calculated once beforehand, and aren't among this design's timed runs.", "check_against_measurements": {"summary": "The work of adhesion was compared with published wetting, mostly read at second hand (Harding 1970, Ogino 1973, Li 1992, Gladkikh 2015, and others). Nearly all is of liquid drops, whose works were divided by 0.78, the median ratio of the liquids' measured tensions to the calculated surface energies. On 46 pairs, changes were 0.73 J/m² off, against 0.84 for predicting none, but changes of substrate alone were no better than predicting none, and Fe, Co and Ni on silica came out about 1 J/m² too low. So the least change is supported only for a change of metal. A single contact angle, fitted to all pairs, does better, at 0.60. Pairs that reacted in the laboratory were left out, though some are allowed here, such as Ti on MgO. The angle was not scored, and the height and the barrier are unchecked. Three pairs that were found later, on Y₂O₃ and BaTiO₃, were missed by 0.4 to 0.6 J/m², and leave those figures nearly as they are. Only 16 of the listed crystals were compared, so the rest are unchecked, as are films of Sb, Bi and compounds.", "properties": {"work of adhesion": {"bar": "missed, with an error in a change of 0.73 J/m² where at most 0.45 was allowed, and 73% of signs right where 80% were needed", "least_change_taken_as_resolved": "0.8 J/m²"}}, "failed": {"a work of adhesion's change between two substrates": "an error in a change of 0.68 J/m², against a bar of 0.45 and 0.60 for predicting no change"}}, "warnings": ["The pair was screened for reactions by a potential with no spin, which can miss this metal's."], "work_of_adhesion_J_per_m2": 1.04, "work_to_part_J_per_m2": 1.04, "work_to_part_before_sides_relax_J_per_m2": 1.71, "work_to_part_by_PET_MAD_J_per_m2": 0.89, "given_back_as_sides_relax_J_per_m2": {"film": 0.6, "ceramic": 0.07}, "contact_angle_degrees": 125, "metal_surface_energy_J_per_m2": 2.47, "ceramic_surface_energy_mean_of_both_faces_J_per_m2": 1.36, "first_layer_above_highest_ceramic_atom_angstrom": 2.38, "first_layer_to_nearest_ceramic_atom": {"Ni–Ba": {"least_angstrom": 2.83, "mean_angstrom": 3.25, "film_atoms": 10, "film_atoms_near_the_least": 3, "near_means_within_angstrom": 0.35}, "Ni–O": {"least_angstrom": 1.96, "mean_angstrom": 3.0, "film_atoms": 10, "film_atoms_near_the_least": 3, "near_means_within_angstrom": 0.35}, "Ni–Zr": {"least_angstrom": 4.04, "mean_angstrom": 4.84, "film_atoms": 10, "film_atoms_near_the_least": 3, "near_means_within_angstrom": 0.35}}, "in_the_top_angstrom_of_a_cell_of_the_bare_face": "1 O and 1 Ba", "area_angstrom2": 52.8, "film_principal_strains": [0.0265, -0.0123], "angle_as_laid_between_film_shortest_in_plane_bond_and_face_shortest_repeat_degrees": 0.0, "k_mesh": [6, 2, 1], "electron_barrier_with_HSE06_edges_eV": 1.83, "ceramic_HSE06_gap_on_its_mesh_eV": 4.71, "barrier_range_over_the_middle_atoms_eV": 0.84, "barrier_definition": "The bulk's HSE06 conduction edge, lined up on the electrostatic potential at the slab's middle atoms, less the slab's r²SCAN+rVV10 Fermi level. The range is the span of those atoms' line-ups. That span is between single sites of a thin, relaxed slab, and isn't the mean's error. In 173 test designs the innermost atoms alone moved the mean by at most about 0.25 eV.", "bulk_HSE06_and_r2SCAN_edges_seconds_on_16_CPUs": 10, "structure_relaxed_by_PET_MAD": {"cell_angstrom": [[4.193, 0.0, 0.0], [0.0, 12.58, 0.0], [0.0, 0.0, 25.596]], "elements": ["Ba", "Ba", "Ba", "O", "O", "O", "Zr", "Zr", "Zr", "O", "O", "O", "O", "O", "O", "Ba", "Ba", "Ba", "O", "O", "O", "Zr", "Zr", "Zr", "O", "O", "O", "O", "O", "O", "Ni", "Ni", "Ni", "Ni", "Ni", "Ni", "Ni", "Ni", "Ni", "Ni", "Ni", "Ni", "Ni", "Ni", "Ni", "Ni", "Ni", "Ni", "Ni", "Ni", "Ni", "Ni", "Ni", "Ni", "Ni", "Ni", "Ni", "Ni", "Ni", "Ni", "Ni", "Ni", "Ni", "Ni", "Ni", "Ni", "Ni", "Ni", "Ni", "Ni"], "positions_angstrom": [[4.192, -0.025, 11.549], [4.19, 4.223, 11.55], [4.188, 8.386, 11.479], [2.09, 10.285, 11.726], [2.107, 2.097, 11.733], [2.092, 6.482, 11.723], [2.094, 10.468, 9.64], [2.097, 2.098, 9.657], [2.094, 6.308, 9.638], [-0.002, 10.501, 9.606], [0.002, 2.094, 9.612], [-0.001, 6.269, 9.604], [2.097, -0.009, 9.661], [2.097, 4.202, 9.658], [2.095, 8.387, 9.493], [0.0, 0.0, 7.491], [0.0, 4.193, 7.491], [0.0, 8.387, 7.491], [2.097, 10.483, 7.491], [2.097, 2.097, 7.491], [2.097, 6.29, 7.491], [2.097, 10.483, 5.516], [2.097, 2.097, 5.516], [2.097, 6.29, 5.516], [4.193, 10.483, 5.502], [4.193, 2.097, 5.502], [4.193, 6.29, 5.502], [2.096, -0.0, 5.5], [2.096, 4.193, 5.5], [2.096, 8.386, 5.5], [8.396, 13.453, 14.28], [6.307, 12.207, 14.207], [8.396, 15.894, 14.279], [6.296, 14.676, 13.65], [8.378, 18.447, 14.236], [6.306, 17.14, 14.208], [8.26, 20.962, 14.243], [6.261, 19.521, 13.631], [8.38, 23.48, 14.235], [6.263, 22.409, 13.628], [5.734, 13.445, 16.11], [7.823, 12.148, 16.174], [5.733, 15.9, 16.11], [7.785, 14.673, 16.171], [5.743, 18.496, 16.078], [7.823, 17.197, 16.174], [5.797, 20.963, 15.865], [7.824, 19.708, 16.163], [5.744, 23.429, 16.076], [7.825, 22.217, 16.162], [7.18, 13.414, 18.095], [5.083, 12.156, 18.095], [7.18, 15.93, 18.095], [5.083, 14.672, 18.095], [7.18, 18.446, 18.095], [5.083, 17.188, 18.095], [7.18, 20.962, 18.095], [5.083, 19.704, 18.095], [7.18, 23.478, 18.095], [5.083, 22.22, 18.095], [8.578, 13.414, 20.096], [6.481, 12.156, 20.096], [8.578, 15.93, 20.096], [6.481, 14.672, 20.096], [8.578, 18.446, 20.096], [6.481, 17.188, 20.096], [8.578, 20.962, 20.096], [6.481, 19.704, 20.096], [8.578, 23.478, 20.096], [6.481, 22.22, 20.096]]}, "structure_relaxed_by_DFT": {"cell_angstrom": [[4.193, 0.0, 0.0], [0.0, 12.58, 0.0], [0.0, 0.0, 25.596]], "elements": ["Ba", "Ba", "Ba", "O", "O", "O", "Zr", "Zr", "Zr", "O", "O", "O", "O", "O", "O", "Ba", "Ba", "Ba", "O", "O", "O", "Zr", "Zr", "Zr", "O", "O", "O", "O", "O", "O", "Ni", "Ni", "Ni", "Ni", "Ni", "Ni", "Ni", "Ni", "Ni", "Ni", "Ni", "Ni", "Ni", "Ni", "Ni", "Ni", "Ni", "Ni", "Ni", "Ni", "Ni", "Ni", "Ni", "Ni", "Ni", "Ni", "Ni", "Ni", "Ni", "Ni", "Ni", "Ni", "Ni", "Ni", "Ni", "Ni", "Ni", "Ni", "Ni", "Ni"], "positions_angstrom": [[4.202, -0.018, 11.519], [4.202, 4.212, 11.519], [4.198, 8.387, 11.447], [2.098, 10.283, 11.716], [2.101, 2.099, 11.726], [2.098, 6.49, 11.716], [2.1, 10.467, 9.632], [2.101, 2.097, 9.648], [2.1, 6.307, 9.632], [0.003, 10.508, 9.598], [0.004, 2.097, 9.609], [0.003, 6.266, 9.598], [2.1, -0.007, 9.655], [2.1, 4.201, 9.653], [2.1, 8.387, 9.492], [0.0, 0.0, 7.491], [0.0, 4.193, 7.491], [0.0, 8.387, 7.491], [2.097, 10.483, 7.491], [2.097, 2.097, 7.491], [2.097, 6.29, 7.491], [2.097, 10.483, 5.516], [2.097, 2.097, 5.516], [2.097, 6.29, 5.516], [4.193, 10.483, 5.502], [4.193, 2.097, 5.502], [4.193, 6.29, 5.502], [2.096, -0.0, 5.5], [2.096, 4.193, 5.5], [2.096, 8.386, 5.5], [8.406, 13.453, 14.319], [6.321, 12.202, 14.249], [8.406, 15.899, 14.319], [6.306, 14.676, 13.689], [8.396, 18.446, 14.286], [6.321, 17.15, 14.249], [8.351, 20.965, 14.278], [6.294, 19.566, 13.707], [8.396, 23.485, 14.286], [6.294, 22.365, 13.708], [5.709, 13.442, 16.163], [7.792, 12.152, 16.225], [5.71, 15.908, 16.161], [7.772, 14.675, 16.224], [5.711, 18.479, 16.146], [7.792, 17.199, 16.225], [5.74, 20.965, 16.026], [7.79, 19.713, 16.202], [5.711, 23.452, 16.146], [7.79, 22.218, 16.202], [7.124, 13.417, 18.165], [5.028, 12.159, 18.165], [7.124, 15.933, 18.165], [5.028, 14.675, 18.165], [7.124, 18.449, 18.165], [5.028, 17.191, 18.165], [7.124, 20.965, 18.165], [5.028, 19.707, 18.165], [7.124, 23.481, 18.165], [5.028, 22.223, 18.165], [8.522, 13.417, 20.166], [6.425, 12.159, 20.166], [8.522, 15.933, 20.166], [6.425, 14.675, 20.166], [8.522, 18.449, 20.166], [6.425, 17.191, 20.166], [8.522, 20.965, 20.166], [6.425, 19.707, 20.166], [8.522, 23.481, 20.166], [6.425, 22.223, 20.166]]}, "run_times": ["search of a film's placings with PET-MAD (70 atoms): 63 s on 16 vCPUs (AMD EPYC).", "r²SCAN+rVV10 relaxation of a slab, 5 runs (30 to 70 atoms): 38 to 939 s each on 16 vCPUs (AMD EPYC, Intel Xeon).", "r²SCAN+rVV10 levels of a slab (70 atoms): 252 s on 16 vCPUs (Intel Xeon)."]}